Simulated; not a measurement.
{"formula": "PdGa5", "space_group": "P2_1/m", "property": "plasma frequency and Fermi velocity", "method": {"name": "r²SCAN", "program": "The DFT code and BoltzTraP2 26.3.1", "known_error": "In our tests on 28 metals, its plasma frequencies missed the measured ones by 13% in the median and were mostly too high, most of all in the magnets Fe and FeSn, at 1.7 and 2.6 times the measured."}, "notes": ["BoltzTraP2 interpolated the bands from 2164 irreducible k-points. The sums over the Fermi surface are at 300 K, without spin–orbit coupling. The plasma frequency is Drude's, unscreened. All electrons are taken to have one mean free path λ, which isn't calculated. Correlations that make electrons heavier are left out."], "caution": "The crystal's structure or ground state is in some doubt; see the notes after the results.", "values": {"plasma_frequency_eV": 5.17, "rms_fermi_velocity_1e5_m_per_s": 9.07, "resistivity_times_mean_free_path_1e-16_ohm_m2": 17.6, "lowest_plasma_frequency_eV": 4.34, "highest_plasma_frequency_eV": 5.79, "resistivity_times_mean_free_path_along_best_axis_1e-16_ohm_m2": 14.0, "resistivity_times_mean_free_path_along_worst_axis_1e-16_ohm_m2": 23.3}, "structure": {"cell": {"a": 3.992, "b": 12.288, "c": 4.774, "beta": 114.55}, "sites": [["Pd", "2e", 0.135, 0.25, 0.2752], ["Ga", "2e", 0.8437, 0.25, 0.6928], ["Ga", "4f", 0.2775, 0.0665, 0.5565], ["Ga", "4f", 0.4394, 0.6201, 0.8757]], "relaxed_in": "r²SCAN", "starting_structure": "a calculated one from the Alexandria database"}, "ground_state": {"method": "r²SCAN", "program": "dft", "energy_above_hull_meV_per_atom": 33, "magnetic_order": "none"}, "notes_on_the_results": {"notes": ["The plasma frequency is 5.79 eV along a, 5.28 along b and 4.34 normal to the ab plane, with a root mean square of 5.17. On their own k-mesh, these sums have 0.22 states per eV and atom at the Fermi level.", "The resistivity times λ is 14.0 × 10⁻¹⁶ Ω m² along a, 17.8 along b and 23.3 normal to the ab plane, with a harmonic mean of 17.6.", "The remaining notes are on the crystal's structure and ground state.", "The crystal's structure is within 0.1 Å of space group Cmcm.", "Another structure of this formula, a measured one (COD 1522867) in space group I4/mcm, lies 20 meV per atom below the crystal."]}, "run_times": {"this_property": ["r²SCAN single point with band energies, 8 runs (12 atoms, 240 k-points): from 17 s (bands at 320 k-points) to 53 s (bands at 1,082 k-points) on 16 vCPUs, summing to 3.3 min.", "BoltzTraP2, band interpolation and Boltzmann transport, 4 runs (12 atoms): from 12 s (9 bands, 320 irreducible k-points) to 35 s (9 bands, 2,164 irreducible k-points) on 4 vCPUs (AMD EPYC), summing to 76 s.", "Together these used 58 vCPU-minutes."]}}